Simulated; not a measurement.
{"formula": "K3NpSb2Te6", "space_group": "C2/m", "property": "magnetic ground state among collinear orders", "method": {"name": "r²SCAN+rVV10", "program": "dft", "known_error": "On compounds of Ce, Yb and the actinides in our tests, it told rightly whether a magnet has a net moment or is an antiferromagnet in 29 of 41, and gave moments to 30 of 43 that have no magnetic order."}, "notes": ["The moments are spins alone, and a site's is that within a sphere whose radius is about 0.4 of its atom's shortest bond.", "The values with spin–orbit coupling rest on a further run, with no atom moved and the spins started along c. All the others leave it out. A small change in an actinide's spin doesn't show that the coupling matters little.", "A partly filled 5f shell has several states in r²SCAN, and a calculation can end in one that is up to 0.1 eV per atom above the lowest, with another gap and another ranking of the magnetic orders.", "The moments on neptunium are the spins alone, without the orbital moment, which opposes the spin and is usually as large or larger. The real moments on neptunium, and their order, may be quite different, or they may vanish.", "With moments on an open 5f shell, the gap in r²SCAN+rVV10 was typically one to two thirds of HSE06's in our tests, both without spin–orbit coupling, which may narrow them.", "With spin–orbit coupling a gap in r²SCAN+rVV10 is usually too narrow, so it needn't be nearer the real one than the gap without."], "caution": "Some of these results are doubtful; see the notes after them.", "values": {"magnetic_order": "antiferromagnetic", "kind_of_order_is_decided_in_this_method": true, "net_moment_μB_per_formula_unit": 0.0, "site_moments_μB": {"Np": [3.84, -3.84]}, "with_spin_orbit": {"sizes_of_spin_moments_μB": {"Np": 3.7}}, "without_it_on_the_same_k_points": {"sizes_of_spin_moments_μB": {"Np": 3.84}}, "list_of_orders": [{"order": "the ground state's order (spins opposed in 2/3 of the Np–Np pairs at 7.80 Å and none at 8.54 Å)", "energy_meV_per_magnetic_atom": -1.0}, {"order": "spins opposed in 2/3 of the Np–Np pairs at 7.80 Å and all at 8.54 Å", "energy_meV_per_magnetic_atom": -0.8}, {"order": "spins opposed in none of the Np–Np pairs at 7.80 Å and all at 8.54 Å", "energy_meV_per_magnetic_atom": 0.0}, {"order": "parallel spins", "energy_meV_per_magnetic_atom": 0}]}, "structure": {"cell": {"a": 7.801, "b": 13.513, "c": 8.543, "beta": 107.74}, "sites": [["K", "2a", 0, 0, 0], ["K", "4g", 0, 0.335, 0], ["Np", "2d", 0, 0.5, 0.5], ["Sb", "4h", 0, 0.167, 0.5], ["Te", "4i", 0.23, 0, 0.7115], ["Te", "8j", 0.241, 0.3296, 0.7119]], "relaxed_in": "r²SCAN+rVV10", "starting_structure": "a calculated one from the Alexandria database"}, "ground_state": {"method": "r²SCAN+rVV10", "program": "dft", "energy_above_hull_meV_per_atom": 6}, "notes_on_the_results": {"notes": ["By their coarse meshes of k-points, the list's energies can be several meV off.", "Spins are opposed in 2/3 of the Np–Np pairs at 7.80 Å and in none at 8.54 Å. The spins form alternating (110) layers, 6.5 Å apart. With its spins parallel, the net moment is 4.00 μB per formula unit, which counts the spin outside the spheres too. The spins lie 7.8 Å or more apart and hardly couple, so they would be paramagnetic at all but the lowest temperatures.", "This is the lowest state found from six collinear starts. The list's distances and energies, per Np, are from rougher runs with fewer k-points, on the structure relaxed from parallel spins. With the full k-points, and relaxed only where that promised a gain, this state lies 0.7 meV per Np below parallel spins. Relaxing this order promised next to no gain, so its structure is the one to which the parallel start relaxed.", "The ground state's band edges weren't searched for again with spin–orbit coupling, so its gap with that may be too wide."]}}